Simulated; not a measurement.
{"formula": "GeOSe", "space_group": "P2_1/c", "property": "electronic permittivity and Born charges", "method": {"name": "HSE06 perturbation theory, with the ions held, on the structure from r²SCAN+rVV10", "program": "dft", "known_error": "In our tests of HSE06 on 19 crystals without moments, the electronic permittivity was typically 2% from the measured one, and at worst 35% too low."}, "notes": ["The indices and the reflectance, at normal incidence, hold well below the gap and above the vibrations, and the polarisability is by Clausius and Mossotti's relation. A single permittivity is a mean over directions, and the single index and the reflectance follow from the mean electronic permittivity. The principal indices are listed lowest first, and the birefringence is their spread.", "Tensors have x along a and y in the plane of a and b, and a Born tensor is that of the atom at its site's listed position, with a row for each direction of the field.", "The structure's stability wasn't tested in HSE06.", "The remaining notes are on the crystal's structure and ground state.", "The gap in r²SCAN+rVV10 is typically 20 to 30% too narrow, by our tests."], "caution": "The crystal's structure or ground state is in some doubt; see the notes after the results.", "structure": {"cell": {"a": 7.52, "b": 4.986, "c": 7.128, "beta": 102.85}, "sites": [["Ge", "4e", 0.139, 0.1841, 0.2831], ["O", "4e", 0.0664, 0.6471, 0.7185], ["Se", "4e", 0.3357, 0.1806, 0.5893]], "relaxed_in": "r²SCAN+rVV10", "starting_structure": "a calculated one from the Alexandria database"}, "values": {"electronic_permittivity": 4.45, "refractive_index": 2.11, "principal_refractive_indices": [1.835, 2.01, 2.439], "birefringence": 0.603, "reflectance_below_the_gap": 0.127, "electronic_polarisability_Å3_per_formula_unit": 8.32, "electronic_permittivity_tensor": [[4.16, 0, -0.46], [0, 3.37, 0], [-0.46, 0, 5.83]], "born_charges_e": [{"site": "Ge", "mean": 3.26, "tensor": [[2.97, 0.78, -0.24], [-0.28, 2.91, 0.14], [-0.12, -0.44, 3.9]]}, {"site": "O", "mean": -2.16, "tensor": [[-2.29, 1.13, -0.14], [1.16, -2.6, 0.39], [-0.18, 0.49, -1.61]]}, {"site": "Se", "mean": -1.1, "tensor": [[-0.68, 0.01, 0.38], [0.01, -0.32, -0.17], [0.31, -0.23, -2.29]]}]}, "ground_state": {"method": "r²SCAN+rVV10", "program": "dft", "energy_above_hull_meV_per_atom": 104, "magnetic_order": "none"}, "notes_on_the_results": {"notes": ["Light that passes straight through the layers has indices of 1.835 and 2.438, which differ by 0.603.", "The remaining notes are on the crystal's structure and ground state.", "The crystal's relaxation moved far from the starting structure."]}, "run_times": {"this_property": ["HSE06 single point (12 atoms, 18 k-points): 19 s on 16 vCPUs (AMD EPYC).", "HSE06 DFPT permittivity and Born charges with their ground state (12 atoms, 18 k-points, further k-points of its own for the field's response): 5.4 min on 16 vCPUs (AMD EPYC).", "Together these used 91 vCPU-minutes."]}}